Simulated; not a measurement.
{"formula": "Ca6InSi2", "space_group": "Immm", "property": "Bader charges", "method": {"name": "r²SCAN, with Bader's analysis of the density", "program": "our DFT code", "known_error": "In our tests on over 100 crystals, our DFT code's and VASP's mean charges of an element differed by 0.01 e in the median, and by about 0.3 e at most, in perchlorates, where our DFT code's match a calculation with all the electrons."}, "notes": ["Sites are numbered by element in the order of the structure's list, and are given only where an element's atoms differ by 0.05 e or more.", "A Bader charge is not an oxidation state: in a salt it's usually smaller, and in an alloy it also counts how the atoms share the space.", "Our own script averages the atoms' charges, and gives any maximum of the density on a bond between two like atoms of a non-metal or metalloid to those atoms.", "Electrons between the atoms, as in an electride, count as an atom's unless the density has a maximum there."], "caution": "The crystal's structure or ground state is in some doubt; see the notes after the results.", "values": {"mean_charges_e": {"Ca": 1.24, "In": -2.52, "Si": -2.15}, "charges_of_unlike_sites_e": {"Ca1": 1.25, "Ca2": 1.18, "Ca3": 1.28, "In1": -2.07, "In2": -2.98, "Si1": -2.21, "Si2": -2.09}, "mean_basin_volumes_Å3": {"Ca": 18.0, "In": 63.2, "Si": 42.5}, "electrons_outside_the_atoms_per_formula_unit": 0.6}, "structure": {"cell": {"a": 9.985, "b": 9.899, "c": 10.849}, "sites": [["Ca", "8l", 0, 0.3132, 0.332], ["Ca", "8m", 0.1979, 0, 0.2465], ["Ca", "8n", 0.1823, 0.2803, 0], ["In", "2a", 0, 0, 0], ["In", "2c", 0.5, 0.5, 0], ["Si", "4e", 0.3355, 0, 0], ["Si", "4j", 0.5, 0, 0.3882]], "relaxed_in": "r²SCAN", "starting_structure": "a calculated one from the Alexandria database"}, "ground_state": {"method": "r²SCAN", "program": "our DFT code", "energy_above_hull_meV_per_atom": 51, "magnetic_order": "ferromagnetic", "kind_of_order_is_decided_in_this_method": false}, "notes_on_the_results": {"notes": ["The density has maxima away from the nuclei, whose 0.60 electrons per formula unit belong to no atom.", "The basins leave out 4% of the cell, where the density is under 0.001 electrons per bohr³ or belongs to no atom.", "The remaining notes are on the crystal's structure and ground state.", "The magnetic order is undecided, since a rougher run with opposed spins, which are slight within the atomic spheres, ended near or below parallel spins and wasn't followed up. DFT often gives a metal weak moments that the real one lacks, so this one's may not be real."]}, "run_times": {"this_property": ["Our DFT code, r²SCAN single point with Bader charges (18 atoms, 192 k-points, spin-polarised): 52 s on 16 vCPUs (AMD EPYC)."]}}